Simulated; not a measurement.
{"formula": "YAuGe", "space_group": "P6_3mc", "property": "relaxed structure and ground state", "method": {"name": "rVV10", "program": "VASP 6.6.1", "in_general": "The crystal is relaxed with density functional theory in VASP, a plane-wave PAW code, using rVV10, a nonlocal van der Waals functional, with spin. DFT starts from a learned potential's guess (PET-MAD or PET-OMat) where that lies near the starting structure, and from the starting structure too where the guess goes far. A few collinear magnetic orders are tried wherever a moment survives, and the relaxation keeps the starting symmetry unless such an order lowers it. All this is at 0 K, for perfectly ordered crystals, without zero-point energy, spin–orbit coupling or a Hubbard U. VASP gives the energies, forces and stresses, and our own optimiser moves the atoms and the cell, with the stress corrected for the finite cutoff."}, "values": {"volume_Å3_per_atom": 21.71, "density_g_per_cm3": 9.14, "formation_energy_eV_per_atom": -0.798, "band_gap_eV": 0.0, "magnetic_order": "none"}, "structure": {"cell": {"a": 4.516, "c": 7.376}, "sites": [["Y", "2a", 0, 0, 0], ["Au", "2b", "1/3", "2/3", 0.2116], ["Ge", "2b", "1/3", "2/3", 0.7942]], "relaxed_in": "rVV10", "starting_structure": "a measured one from the Crystallography Open Database", "before_relaxation": {"space_group": "P6_3mc", "cell": {"a": 4.41, "c": 7.309}, "sites": [["Y", "2a", 0, 0, 0], ["Au", "2b", "1/3", "2/3", 0.2159], ["Ge", "2b", "1/3", "2/3", 0.7909]]}}, "measured": ["Measured at an unlisted temperature: a = 4.410 Å and c = 7.309 Å (Schnelle et al., Journal of Physics Condensed Matter, 1997; COD 1510171). The relaxed volume is 5.8% larger. In the measured cell, the relaxed fractional coordinates put every atom within 0.03 Å of its measured place."], "notes_on_the_results": {"notes": ["Relaxed YAuGe: space group P6_3mc, 6 atoms in the primitive cell, 21.71 Å³ per atom, 9.14 g/cm³", "Neighbours: Y has 6 Ge (3 at 3.02 and 3 at 3.39 Å), 6 Au (3 at 3.04 and 3 at 3.37 Å) and 2 Y at 3.69 Å. Au has 4 Ge (3 at 2.68 and 1 at 3.08 Å) and 6 Y (3 at 3.04 and 3 at 3.37 Å). Ge has 4 Au (3 at 2.68 and 1 at 3.08 Å) and 6 Y (3 at 3.02 and 3 at 3.39 Å).", "Formation energy: −0.798 eV per atom, from hcp Y (space group P6_3/mmc), fcc Au (space group Fm-3m) and Ge (space group Fd-3m).", "Magnetism: no moments. No lower state came from starting with parallel spins.", "Band gap (rVV10): none, as the valence and conduction bands overlap, by at least 0.35 eV. The density of states at the Fermi level, averaged over about 0.1 eV, is 0.14 per eV per atom."]}, "run_times": {"this_calculation": ["VASP, rVV10 single point, 4 runs (6 atoms): from 34 s (245 k-points, light settings) to 2.6 min (486 k-points) on 16 vCPUs, summing to 6.2 min.", "The learned potential PET-OMat, finite-difference Hessian to precondition DFT's relaxation (6 atoms): 8 s on 4 vCPUs (Intel Xeon).", "VASP, rVV10 relaxation (6 atoms, 196 k-points, 5 steps): 8.0 min on 16 vCPUs (Intel Xeon).", "VASP, rVV10 single point with band energies, 2 runs (6 atoms, 486 k-points): 90 s (bands at 20 k-points) and 3.8 min (bands at 338 k-points) on 16 vCPUs (AMD EPYC).", "Together these used 5.2 vCPU-hours."]}}